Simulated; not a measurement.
{"formula": "AgCoF6", "space_group": "P-1", "property": "effective masses", "method": {"name": "r²SCAN+U+rVV10 without spin–orbit coupling or phonons, as the bare bands' conductivity masses, averaged over each edge's carriers at 300 K", "program": "The DFT code and BoltzTraP2 26.3.1"}, "notes": ["A carrier's mass is the harmonic mean over directions.", "The distance to the next band is the least at one k-point, among the states within 0.1 eV of the edge.", "The moments are held in their order, which a real crystal may have lost at 300 K. Another order, even of nearly the same energy, can halve or double a heavy mass.", "Values are capped at 50 mₑ. A heavier mass is only rough, and the interpolation's noise can make it far too light.", "These masses can depend strongly on the U, and with the same U two codes differed by a quarter in one of our tests. Real carriers in such a crystal may hop as small polarons, which are left out.", "The remaining notes are on the crystal's structure and ground state.", "In our tests on five chlorides and bromides, the gap in r²SCAN with a U was up to 1.5 eV too narrow. We have tested no fluoride, whose gap may be several eV too narrow.", "r²SCAN+U+rVV10 can choose the wrong magnetic order, or give one to a crystal that really has none."], "caution": "Some of these results are doubtful; see the notes after them.", "values": {"electron_mass_mₑ": 5.1, "electron_masses_by_direction_mₑ": {"at 21° from a": 2.8, "at 21° from [10−1]": 4.5, "at 4° from the normal to the ac plane": "over 50"}, "electron_density_of_states_mass_mₑ": 10, "effective_density_of_conduction_states_at_300_K_per_cm3": 8.3e+20, "distance_to_the_next_conduction_band_of_its_spin_eV": 0.06, "hole_mass_mₑ": 2.8, "hole_masses_by_direction_mₑ": {"at 9° from the normal to the ac plane": 1.2, "at 15° from c": 7.6, "at 13° from a": 13}, "hole_density_of_states_mass_mₑ": 4.9, "effective_density_of_valence_states_at_300_K_per_cm3": 2.8e+20, "distance_to_the_next_valence_band_of_its_spin_eV": 0.57}, "structure": {"cell": {"a": 4.846, "b": 4.898, "c": 5.343, "alpha": 64.71, "beta": 89.09, "gamma": 63.6}, "sites": [["Ag", "1a", 0, 0, 0], ["Co", "1f", 0.5, 0, 0.5], ["F", "2i", 0.1056, 0.1456, 0.2536], ["F", "2i", 0.2424, 0.1749, 0.7477], ["F", "2i", 0.456, 0.4161, 0.2861]], "relaxed_in": "r²SCAN+U+rVV10 (U = 2.3 eV on Co)", "starting_structure": "a calculated one, made by putting other elements into a structure from the Materials Project or the Crystallography Open Database and relaxing it with the learned potential PET-OMat"}, "ground_state": {"method": "r²SCAN+U+rVV10", "program": "dft", "energy_above_hull_meV_per_atom": 14, "magnetic_order": "antiferromagnetic"}, "notes_on_the_results": {"notes": ["Electrons: 2.82 mₑ at 21° from a, 4.46 at 21° from [10−1] and 68 at 4° from the normal to the ac plane, with a harmonic mean of 5.05. Their density-of-states mass, with all bands and valleys, is 10.3 mₑ. At the edge's own wavevector, the next band of its spin lies 0.29 eV higher. Among the states within 0.1 eV of the edge, that vertical distance falls to about 0.06 eV.", "The gap of these bands, 0.87 eV, is well under HSE06's, 2.23, but HSE06 can overstate the gaps of such compounds, so either may be the nearer.", "The magnetic cell is twice as large as the crystal's primitive cell. That folds the bands, so the next band can be the same one, brought from another wavevector."], "on_the_method": {"known_error": "We have no test on magnets or on bands as narrow as its electrons', whose masses depend strongly on the functional and the U, and whose real carriers often hop as small polarons."}}, "run_times": {"this_property": ["r²SCAN+U+rVV10 single point with band energies, 6 runs (16 atoms, 216 k-points, spin-polarised): from 19 s (bands at 1 k-point) to 44 s (bands at 320 k-points) on 16 vCPUs (AMD EPYC), summing to 3.3 min.", "BoltzTraP2, band interpolation and Boltzmann transport (16 atoms, 8 bands, 664 irreducible k-points): 11 s on 4 vCPUs (AMD EPYC).", "Together these used 54 vCPU-minutes."]}}